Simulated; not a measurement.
{"material": "amorphous SiO₂/largely crystalline HfO₂ with an oxide layer of 75% Ce and 25% Sr", "family": "dipole layers between amorphous silica and largely crystalline hafnia", "design": {"dopant": "Sr", "codopant": "Ce", "share": 75}, "added_cations_1e14_per_cm2": {"Ce": 5.44, "Sr": 1.81}, "method": "Learned potentials made this structure. NEP89 quenched the two films, and PET-MAD relaxed them, and then, with every mass set to 25 u, melted the middle of the stack at 5000 K, held it at 3200 K for 4.5 ps, cooled it to 1400 K in 9 ps and then to 100 K, and relaxed it. r²SCAN at 500 eV (PAW, Γ point, dipole correction) then relaxed it for up to 12 steps, towards 0.12 eV/Å. Atoms tagged 0 stayed where the potentials put them, and those tagged 2 moved as one body. The undoped stacks' and crystalline oxides' values were calculated beforehand in the DFT code, with the same PAW files. A threshold shift is the vacuum step of a blank, which is the same stack with a layer of HfO₂, less this stack's.", "check_against_measurements": "This method missed its check: for six elements, differences between mean shifts were 0.32 V off, where 0.25 was allowed and predicting no change gives 0.44. That supports a large change's direction, and not its size. The other quantities are unchecked. No measured shift was compared for Ce. Measured with Sr alone, in other stacks: the most negative of five caps of unknown dose (Kirsch et al., Applied Physics Letters, 2008), whose shifts were 0.25 to 0.6 V in size (Sivasubramani et al., VLSI Symposium 2007).", "limits": "There is no silicon channel, gate metal or fixed charge, and the layer was put at the interface by hand. The potentials have no explicit long-range electrostatics. PET-MAD's energies favour large dipoles more than r²SCAN's do, so it probably exaggerates differences between layers. The slab's free faces can set its gap. The melt's height is fixed by an assumed volume for each oxide, which the added thickness mostly repeats.", "note": "This is one small glass. Its step scatters from glass to glass by 0.6 to 1.2 V, depending on the layer, so only the mean of many is a prediction. A state's shares are as the DFT code divides it among the atoms, and another division would give other shares.", "zero_of_the_shifts": "The blank only adds HfO₂ to HfO₂, which should shift nothing, yet its vacuum step lies 0.26 ± 0.05 V from that of the stack with no layer, for an unknown cause. So the zero of these shifts is unsure by about that much, and those from the blank were mostly more negative than the measured ones.", "threshold_shift_of_all_cells_V": {"mean": -0.599, "standard_error": 0.063, "cells": 122, "mean_from_the_stack_with_no_layer": -0.347}, "r2SCAN": {"vacuum_step_hafnia_less_silica_eV": -0.892, "slab_gap_eV": 1.137, "highest_filled_state_shares": {"Si": 0.0, "O": 0.94, "Hf": 0.06, "Ce": 0.0, "Sr": 0.0}, "lowest_empty_state_shares": {"Si": 0.0, "O": 0.04, "Hf": 0.0, "Ce": 0.96, "Sr": 0.0}, "threshold_shift_V": -0.269, "largest_force_left_eV_per_angstrom": 0.079, "dopants": {"Ce": {"effective_coordination_number": 5.24, "oxygen_bond_angstrom": 2.253, "share_of_its_oxygens_on_Si": 0.29, "share_of_its_oxygens_on_Hf": 0.58}, "Sr": {"effective_coordination_number": 5.47, "oxygen_bond_angstrom": 2.524, "share_of_its_oxygens_on_Si": 0.6, "share_of_its_oxygens_on_Hf": 0.3}}, "Si_O_Si_bridges": 43, "oxygens_on_one_Si": 10, "O_O_bonds": 0}, "structure_from_the_learned_potentials": {"cell_angstrom": [10.5, 10.5, 30.0], "elements": "Si Si O O Si O Si O Si Si O O O O O O Si O O Si O O Si O O O O O Si O O O O Si O O Si Si O O Si O Si Si O O Si Si O O O O O O Si O O O O O O O Si O O Si O Si Si O O Si O O O O O O Hf O Hf O O O Hf O O O O O O O Hf O O Hf O O O Hf O Hf Hf Hf Hf O Hf O Hf Hf O Hf O O O O O Hf O O Hf Hf O O Hf Hf O O O O O O O O O Hf Hf O O O Hf O Hf Hf Ce O O O Ce Sr O Ce O O O O O Sr Ce Ce O O O Ce O O", "tags": "0101000011100001110111100100111111100110000111000101011000111001111011102221111221112111112212221111212212212112212121122121211112111222112111121111111111111111111111", "positions_angstrom": [[4.026, 0.804, 6.345], [5.47, 3.961, 13.652], [7.85, 9.579, 5.499], [7.568, 6.2, 10.497], [6.425, 9.243, 6.256], [7.815, 1.216, 8.712], [9.622, 6.257, 6.174], [5.628, 2.714, 8.992], [4.495, 8.258, 10.968], [0.95, 1.553, 11.157], [1.826, 4.832, 12.137], [0.784, 2.546, 5.654], [5.471, 4.987, 5.705], [0.204, 5.222, 5.473], [9.85, 6.064, 7.792], [5.469, 7.582, 9.829], [6.916, 2.123, 9.733], [1.88, 9.48, 9.142], [6.724, 6.075, 7.766], [6.341, 6.283, 9.396], [10.286, 4.624, 9.926], [3.485, 3.526, 10.439], [9.274, 3.715, 10.75], [9.876, 7.841, 5.827], [8.093, 5.905, 5.664], [6.429, 10.048, 12.903], [2.8, 4.302, 5.593], [1.184, 4.244, 7.666], [7.605, 5.613, 12.042], [6.365, 1.42, 11.09], [1.458, 6.56, 9.051], [1.891, 1.613, 9.823], [5.204, 4.848, 15.01], [4.572, 3.903, 9.309], [5.399, 5.104, 9.921], [3.598, 0.368, 7.878], [8.024, 10.09, 8.622], [2.812, 3.615, 11.944], [7.908, 6.706, 13.161], [4.524, 2.376, 6.188], [1.084, 0.961, 5.957], [5.212, 10.276, 5.872], [9.383, 9.387, 6.068], [9.836, 9.378, 11.214], [6.259, 2.675, 14.246], [1.329, 2.623, 15.681], [1.238, 4.073, 6.054], [2.177, 0.593, 8.667], [4.113, 4.438, 7.846], [4.2, 0.593, 12.824], [6.049, 7.687, 5.858], [2.933, 7.786, 10.719], [2.629, 0.649, 5.476], [8.586, 9.632, 10.144], [5.433, 0.29, 11.829], [6.734, 9.429, 7.858], [9.28, 9.691, 7.674], [1.032, 0.646, 7.544], [7.88, 3.379, 10.043], [4.303, 9.116, 17.704], [3.994, 3.614, 13.069], [10.432, 10.447, 5.375], [4.257, 4.004, 6.288], [0.454, 0.054, 11.356], [8.902, 4.571, 12.078], [1.61, 8.02, 9.794], [0.261, 8.104, 10.746], [0.467, 5.274, 8.686], [9.843, 9.073, 14.354], [9.378, 9.175, 12.76], [4.844, 9.826, 10.653], [6.55, 6.152, 6.171], [5.578, 9.908, 23.813], [8.044, 8.489, 22.47], [3.029, 10.032, 23.926], [0.283, 8.318, 21.891], [10.242, 0.657, 17.966], [0.302, 1.37, 21.852], [1.152, 0.809, 16.294], [0.052, 10.06, 23.969], [9.88, 1.485, 23.616], [8.438, 9.005, 15.195], [1.388, 10.136, 20.228], [1.336, 5.312, 15.002], [9.647, 4.823, 23.483], [5.595, 7.796, 15.437], [4.51, 3.425, 20.051], [1.518, 6.639, 20.16], [8.924, 1.88, 13.334], [0.262, 4.849, 21.789], [3.14, 6.689, 23.854], [8.068, 4.637, 22.299], [0.833, 1.478, 19.498], [0.644, 3.148, 23.762], [8.513, 6.515, 23.944], [6.8, 10.093, 22.243], [8.113, 1.647, 16.345], [1.802, 3.148, 20.17], [9.887, 3.105, 19.456], [4.193, 0.685, 17.374], [5.608, 1.433, 22.007], [5.302, 9.088, 19.557], [4.283, 8.372, 23.364], [1.973, 3.144, 22.237], [5.77, 1.946, 20.006], [2.796, 8.398, 21.95], [1.685, 10.095, 22.32], [7.195, 6.181, 20.264], [4.335, 1.185, 23.617], [0.673, 8.398, 19.531], [9.263, 8.628, 19.206], [9.705, 8.164, 23.521], [0.453, 6.575, 23.825], [5.683, 0.159, 15.732], [2.874, 4.937, 22.009], [6.841, 3.924, 18.863], [5.861, 1.876, 24.625], [5.286, 5.19, 19.591], [6.875, 10.405, 20.233], [8.731, 3.095, 24.325], [7.009, 6.464, 22.426], [0.812, 4.819, 19.51], [8.119, 1.005, 22.895], [7.37, 2.684, 21.092], [4.403, 5.072, 23.518], [8.168, 7.05, 18.53], [4.66, 7.138, 19.312], [5.41, 5.294, 21.782], [4.299, 5.116, 17.749], [3.559, 3.149, 23.687], [2.976, 6.896, 16.07], [1.299, 5.158, 17.653], [1.877, 2.269, 12.258], [5.632, 6.901, 23.8], [2.813, 1.28, 22.095], [1.767, 6.599, 22.256], [8.321, 4.146, 20.195], [5.461, 8.525, 21.615], [6.091, 4.428, 24.305], [9.291, 6.829, 16.84], [4.626, 7.151, 17.143], [4.525, 7.988, 12.572], [0.854, 6.813, 16.362], [6.92, 2.942, 23.385], [8.028, 0.08, 17.81], [8.001, 4.579, 15.493], [6.301, 4.752, 12.499], [0.002, 10.469, 14.858], [4.576, 9.559, 14.393], [10.304, 3.721, 14.053], [0.386, 7.857, 14.593], [7.708, 0.809, 14.271], [6.188, 1.407, 18.048], [6.861, 8.701, 18.264], [1.183, 8.3, 17.681], [2.239, 1.305, 18.056], [9.514, 5.712, 19.37], [2.217, 6.854, 13.127], [2.913, 4.246, 16.143], [7.488, 6.706, 15.272], [10.083, 2.372, 10.999], [4.379, 0.404, 19.517], [4.308, 2.618, 16.575], [6.508, 3.428, 16.488], [2.93, 0.035, 15.807], [6.624, 6.238, 17.374]]}, "structure_after_r2SCAN": {"cell_angstrom": [10.5, 10.5, 30.0], "elements": "Si Si O O Si O Si O Si Si O O O O O O Si O O Si O O Si O O O O O Si O O O O Si O O Si Si O O Si O Si Si O O Si Si O O O O O O Si O O O O O O O Si O O Si O Si Si O O Si O O O O O O Hf O Hf O O O Hf O O O O O O O Hf O O Hf O O O Hf O Hf Hf Hf Hf O Hf O Hf Hf O Hf O O O O O Hf O O Hf Hf O O Hf Hf O O O O O O O O O Hf Hf O O O Hf O Hf Hf Ce O O O Ce Sr O Ce O O O O O Sr Ce Ce O O O Ce O O", "tags": "0101000011100001110111100100111111100110000111000101011000111001111011102221111221112111112212221111212212212112212121122121211112111222112111121111111111111111111111", "positions_angstrom": [[4.026, 0.804, 6.345], [5.607, 4.161, 13.527], [7.85, 9.579, 5.499], [7.688, 6.241, 10.402], [6.425, 9.243, 6.256], [7.815, 1.216, 8.712], [9.622, 6.257, 6.174], [5.628, 2.714, 8.992], [4.567, 8.324, 10.874], [1.028, 1.616, 11.112], [1.844, 4.873, 12.11], [0.784, 2.546, 5.654], [5.471, 4.987, 5.705], [0.204, 5.222, 5.473], [9.85, 6.064, 7.792], [5.572, 7.625, 9.797], [6.951, 2.166, 9.701], [1.856, 9.491, 9.112], [6.724, 6.075, 7.766], [6.407, 6.302, 9.378], [10.309, 4.708, 9.968], [3.527, 3.59, 10.436], [9.312, 3.715, 10.71], [9.876, 7.841, 5.827], [8.093, 5.905, 5.664], [6.533, 10.025, 12.755], [2.8, 4.302, 5.593], [1.184, 4.244, 7.666], [7.764, 5.727, 11.963], [6.476, 1.478, 11.097], [1.456, 6.576, 9.027], [2.009, 1.648, 9.807], [5.416, 5.014, 14.909], [4.609, 3.937, 9.3], [5.455, 5.132, 9.901], [3.598, 0.368, 7.878], [8.024, 10.09, 8.622], [2.869, 3.688, 11.932], [8.22, 6.84, 13.009], [4.524, 2.376, 6.188], [1.084, 0.961, 5.957], [5.212, 10.276, 5.872], [9.383, 9.387, 6.068], [9.922, 9.449, 11.188], [6.496, 2.895, 13.995], [1.719, 2.858, 15.528], [1.238, 4.073, 6.054], [2.177, 0.593, 8.667], [4.113, 4.438, 7.846], [4.332, 0.674, 12.775], [6.049, 7.687, 5.858], [3.028, 7.812, 10.58], [2.629, 0.649, 5.476], [8.648, 9.663, 10.142], [5.51, 0.315, 11.747], [6.734, 9.429, 7.858], [9.28, 9.691, 7.674], [1.032, 0.646, 7.544], [7.923, 3.421, 9.967], [4.793, 9.339, 17.516], [4.088, 3.783, 13.037], [10.432, 10.447, 5.375], [4.257, 4.004, 6.288], [0.568, 0.102, 11.287], [8.923, 4.538, 12.052], [1.638, 8.029, 9.755], [0.343, 8.14, 10.793], [0.467, 5.274, 8.686], [10.163, 9.365, 14.289], [9.484, 9.404, 12.764], [4.892, 9.899, 10.552], [6.55, 6.152, 6.171], [6.197, 10.202, 23.57], [8.663, 8.783, 22.227], [3.648, 10.325, 23.683], [0.889, 8.594, 21.648], [10.666, 0.973, 17.781], [0.905, 1.677, 21.602], [1.578, 1.045, 16.161], [0.67, 10.353, 23.726], [10.499, 1.779, 23.373], [8.821, 9.401, 15.242], [1.915, 10.414, 19.996], [1.718, 5.544, 14.867], [10.266, 5.116, 23.24], [6.034, 7.964, 15.282], [5.09, 3.67, 19.851], [2.106, 6.945, 19.917], [9.29, 1.979, 13.168], [0.897, 5.158, 21.561], [3.759, 6.983, 23.611], [8.687, 4.931, 22.056], [1.324, 1.779, 19.317], [1.262, 3.442, 23.52], [9.132, 6.808, 23.701], [7.419, 10.387, 22.0], [8.5, 1.865, 15.962], [2.355, 3.435, 19.93], [10.441, 3.43, 19.244], [4.653, 0.914, 17.198], [6.227, 1.726, 21.764], [5.854, 9.356, 19.345], [4.902, 8.665, 23.121], [2.592, 3.438, 21.994], [6.371, 2.21, 19.766], [3.415, 8.692, 21.707], [2.304, 10.388, 22.077], [7.746, 6.429, 20.022], [4.954, 1.479, 23.374], [1.169, 8.682, 19.343], [9.752, 8.896, 19.029], [10.324, 8.458, 23.278], [1.072, 6.868, 23.582], [6.04, 0.359, 15.516], [3.492, 5.23, 21.766], [7.369, 4.141, 18.615], [6.48, 2.169, 24.382], [5.821, 5.443, 19.36], [7.422, 10.672, 19.988], [9.35, 3.388, 24.082], [7.628, 6.757, 22.183], [1.359, 5.125, 19.339], [8.738, 1.298, 22.652], [7.989, 2.947, 20.84], [5.022, 5.366, 23.275], [8.681, 7.333, 18.362], [5.203, 7.401, 19.137], [6.035, 5.551, 21.549], [4.696, 5.374, 17.606], [4.178, 3.443, 23.444], [3.396, 7.271, 15.83], [1.789, 5.477, 17.461], [1.936, 2.335, 12.233], [6.25, 7.195, 23.558], [3.432, 1.574, 21.852], [2.385, 6.892, 22.013], [8.853, 4.434, 19.939], [6.081, 8.795, 21.383], [6.71, 4.721, 24.062], [9.736, 7.062, 16.658], [5.042, 7.367, 16.982], [4.579, 8.076, 12.476], [1.307, 7.09, 16.198], [7.539, 3.236, 23.142], [8.502, 0.287, 17.38], [8.355, 4.801, 15.279], [6.356, 5.049, 12.403], [0.508, 10.667, 14.704], [4.788, 9.619, 14.338], [10.54, 3.896, 14.017], [0.598, 8.046, 14.438], [7.849, 1.01, 13.892], [6.719, 1.63, 17.783], [7.375, 8.96, 18.003], [1.596, 8.626, 17.462], [2.706, 1.575, 17.87], [10.072, 6.029, 19.186], [2.332, 6.97, 12.926], [3.284, 4.445, 15.977], [7.944, 6.962, 15.151], [10.159, 2.376, 10.778], [4.928, 0.672, 19.303], [4.761, 2.837, 16.427], [6.903, 3.606, 16.285], [3.336, 0.244, 15.695], [7.073, 6.469, 17.226]]}, "run_times": ["melt and quench of 2 cells with the learned potential PET-MAD, 64 runs (166 atoms): 2,033 to 5,588 s each on 4 vCPUs (AMD EPYC, Intel Xeon).", "r²SCAN relaxation, 128 runs (166 atoms): 487 to 14,001 s each on 16 vCPUs (AMD EPYC, Intel Xeon).", "HSE06 single point, 4 runs (166 atoms): 531 to 1,068 s each on 16 vCPUs (AMD EPYC, Intel Xeon)."]}